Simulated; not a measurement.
{"formula": "C4H17N8O4PS2", "space_group": "P-1", "property": "relaxed structure and formation energy", "method": {"name": "r²SCAN+rVV10", "program": "dft", "known_error": "On molecular and organic crystals with hydrogen in our tests, none with a Hubbard U, it put 14 formation energies 0.1 eV per atom below their measured enthalpies, and made volumes 5% too small, on average. Its competing phases and elements may have used any of our builds. Put on one zero, their energies agreed within 0.13 meV per atom in nine of ten, but about one magnetic run in fifty ended in another state."}, "notes": ["The hull is built from a list of measured and predicted phases of these elements, in the same method. Most of those were relaxed by a learned potential and then loosely by DFT, which in a few left the potential's cell as it was.", "The formation energy leaves out zero-point energy, which matters with so much hydrogen, and in our tests those of compounds rich in N–H bonds lay 0.06 to 0.19 eV per atom below their measured enthalpies.", "The cohesive energy is relative to free atoms, and not to free molecules.", "An organic compound can lie far above the hull and still keep, since its bonds change only over high barriers.", "The groups are judged by their atoms' distances, and leave out bonds to metals.", "A label such as C1 counts that element's sites, in the structure's order.", "Our list of phases has no other structure of this formula, so none was compared.", "In a crystal of molecules, the gap in r²SCAN+rVV10 was typically 35 to 45% narrower than by G₀W₀ in our tests."], "structure": {"cell": {"a": 7.532, "b": 7.844, "c": 12.14, "alpha": 73.56, "beta": 73.58, "gamma": 86.05}, "sites": [["C", "2i", 0.019, 0.1549, 0.1406], ["C", "2i", 0.0583, 0.6719, 0.5311], ["C", "2i", 0.1454, 0.1078, 0.8606], ["C", "2i", 0.2588, 0.2072, 0.4431], ["H", "2i", -0.0043, 0.3377, 0.8621], ["H", "2i", 0.0467, 0.8474, 0.3776], ["H", "2i", 0.1288, 0.911, 0.1341], ["H", "2i", 0.1122, 0.5089, 0.6803], ["H", "2i", 0.1602, 0.403, 0.3209], ["H", "2i", 0.2116, 0.3231, 0.14], ["H", "2i", 0.2318, 0.3471, 0.8585], ["H", "2i", 0.2685, 0.7518, 0.3842], ["H", "2i", 0.2916, 0.1069, 0.1302], ["H", "2i", 0.2987, 0.5498, 0.5519], ["H", "2i", 0.3118, 0.899, 0.8603], ["H", "2i", 0.4178, 0.0928, 0.8647], ["H", "2i", 0.4467, 0.6493, 0.0104], ["H", "2i", 0.4562, 0.3506, 0.2933], ["H", "2i", 0.4162, 0.2349, 0.6225], ["H", "2i", 0.4708, 0.8408, 0.6144], ["H", "2i", 0.4749, 0.3619, 0.6877], ["P", "2i", 0.3795, 0.6504, 0.1311], ["O", "2i", 0.2024, 0.5361, 0.1821], ["O", "2i", 0.345, 0.8438, 0.1328], ["O", "2i", 0.4705, 0.432, 0.8079], ["O", "2i", 0.498, 0.3331, 0.6105], ["N", "2i", -0.0053, 0.0176, 0.8631], ["N", "2i", 0.128, 0.7559, 0.4178], ["N", "2i", 0.1212, 0.2768, 0.8598], ["N", "2i", 0.1225, 0.3164, 0.4078], ["N", "2i", 0.1619, 0.5617, 0.5913], ["N", "2i", 0.1896, 0.1981, 0.1359], ["N", "2i", 0.3065, 0.0305, 0.8597], ["N", "2i", 0.4239, 0.2377, 0.3642], ["S", "2i", 0.154, 0.6978, 0.8507], ["S", "2i", 0.2263, 0.0444, 0.5736]], "relaxed_in": "r²SCAN+rVV10", "before_relaxation": {"source": "a measured one from the Crystallography Open Database", "space_group": "P-1", "cell": {"a": 7.611, "b": 7.877, "c": 12.758, "alpha": 72.7, "beta": 72.96, "gamma": 85.84}, "sites": [["C", "2i", 0.0111, 0.1542, 0.1403], ["C", "2i", 0.0556, 0.6779, 0.5327], ["C", "2i", 0.1487, 0.1088, 0.8604], ["C", "2i", 0.2605, 0.2044, 0.4465], ["H", "2i", 0.0212, 0.325, 0.8579], ["H", "2i", 0.0581, 0.8269, 0.3864], ["H", "2i", 0.101, 0.923, 0.131], ["H", "2i", 0.1096, 0.5199, 0.6636], ["H", "2i", 0.154, 0.374, 0.3385], ["H", "2i", 0.2022, 0.2998, 0.1397], ["H", "2i", 0.2153, 0.3371, 0.8585], ["H", "2i", 0.2384, 0.7428, 0.3911], ["H", "2i", 0.2644, 0.1178, 0.135], ["H", "2i", 0.2702, 0.5564, 0.5592], ["H", "2i", 0.3209, 0.9228, 0.8628], ["H", "2i", 0.3976, 0.0923, 0.8615], ["H", "2i", 0.43, 0.646, 0.0294], ["H", "2i", 0.4364, 0.3138, 0.3049], ["H", "2i", 0.45, 0.242, 0.625], ["H", "2i", 0.4832, 0.825, 0.615], ["H", "2i", 0.493, 0.364, 0.669], ["P", "2i", 0.3712, 0.6468, 0.1406], ["O", "2i", 0.1971, 0.5318, 0.1916], ["O", "2i", 0.3364, 0.8387, 0.1369], ["O", "2i", 0.4813, 0.4295, 0.8007], ["O", "2i", 0.4991, 0.3387, 0.6099], ["N", "2i", 0.0014, 0.019, 0.8629], ["N", "2i", 0.1252, 0.7582, 0.4246], ["N", "2i", 0.1257, 0.2762, 0.8588], ["N", "2i", 0.1256, 0.3102, 0.4096], ["N", "2i", 0.1568, 0.5726, 0.592], ["N", "2i", 0.1791, 0.1955, 0.1381], ["N", "2i", 0.3072, 0.0326, 0.8617], ["N", "2i", 0.4235, 0.2346, 0.3699], ["S", "2i", 0.1593, 0.7005, 0.8522], ["S", "2i", 0.2276, 0.0491, 0.5738]]}}, "values": {"formation_energy_eV_per_atom": -0.543, "energy_above_hull_meV_per_atom": 73, "cohesive_energy_eV_per_atom": 4.15, "band_gap_eV": 3.31, "gap_is_direct": false, "least_direct_gap_eV": 3.36, "density_g_per_cm3": 1.69, "volume_Å3_per_atom": 9.16, "magnetic_order": "none", "covalent_groups_of_non_metals_per_formula_unit": {"C2H7N4S": 2, "HPO3": 1, "H2O": 1}, "dimensions_of_bonding": 0, "is_polar": false, "nearest_neighbours_Å": {"H–O": 0.97, "H–N": 1.01, "C–N": 1.31, "H–P": 1.41, "P–O": 1.53, "C–S": 1.68}, "neighbours": {"C1 and C4": "2 N at 1.33 to 1.38 Å (113 to 114° apart) and 1 S at 1.68 to 1.70 Å", "C2 and C3": "3 N at 1.31 to 1.37 Å", "H1, H6, H7, H8, H12 and H14": "1 N at 1.02 to 1.03 Å, facing 1 O at 1.81 to 1.90 Å (N–H···O 154 to 167°)", "H2 and H11": "1 N at 1.02 to 1.03 Å, facing 1 S at 2.09 to 2.16 Å (N–H···S 138 to 142°)", "H3 and H5": "1 N at 1.05 Å, facing 1 O at 1.67 Å (N–H···O 166 to 175°)", "H4": "1 N at 1.01 Å, facing 1 N at 2.43 Å (N–H···N 149°)", "H9 and H10": "1 N at 1.01 to 1.02 Å, facing 1 O at 2.07 to 2.13 Å (N–H···O 139 to 143°)", "H13": "1 P at 1.41 Å", "H15": "1 O at 0.97 Å, facing 1 S at 2.43 Å (O–H···S 158°)", "H16": "1 N at 1.02 Å, facing 1 S at 2.42 Å (N–H···S 175°)", "H17": "1 O at 0.99 Å, facing 1 O at 1.69 Å (O–H···O 170°)", "P": "1 H at 1.41 Å and 3 O at 1.53 Å", "O1, O2 and O3": "1 P at 1.53 Å", "O4": "2 H at 0.97 and 0.99 Å (108° apart)", "N1 and N4": "1 H at 1.05 Å and 2 C at 1.37 to 1.38 Å (C–N–C 129°)", "N2, N3, N5, N6, N7 and N8": "2 H at 1.01 to 1.03 Å (118 to 123° apart) and 1 C at 1.31 to 1.33 Å", "S1 and S2": "1 C at 1.68 to 1.70 Å"}, "lowest_mixture_of_other_formulas": [{"formula": "(NH4)7(HPO4)2(PO4)", "space_group": "P2_1", "share_of_atoms": 0.481, "formation_energy_eV_per_atom": -1.047, "structure_is_from": "the Materials Project"}, {"formula": "C3H6N6", "space_group": "P2_1/c", "share_of_atoms": 0.264, "formation_energy_eV_per_atom": -0.23}, {"formula": "(NH4)2S5", "space_group": "P2_1/c", "share_of_atoms": 0.167, "formation_energy_eV_per_atom": -0.3, "structure_is_from": "the Materials Project"}, {"formula": "C", "share_of_atoms": 0.058}, {"formula": "N2", "space_group": "P4_2/mnm", "share_of_atoms": 0.03, "formation_energy_eV_per_atom": -0.047, "structure_is_from": "the Materials Project"}], "energy_above_that_mixture_meV_per_atom": 73}, "measured": ["Measured at 295 K: a = 7.611 Å, b = 7.877 Å, c = 12.758 Å, α = 72.70°, β = 72.96° and γ = 85.84° (Janczak and Perpétuo, Acta Crystallographica C, 2009; COD 2017002). The relaxed volume is 5.5% smaller. In the measured cell, the relaxed fractional coordinates put every atom but H within 0.12 Å of its measured place, and every H within 0.31 Å. A measured place of H is often rough, above all where it was found with X-rays, which hardly see H and put it too near the atom that it is bonded to.", "Measured: volume 9.70 Å³/atom (295 K, diffraction)."], "notes_on_the_results": {"notes": ["DFT reaches this structure both by itself and after a learned potential has taken the relaxation's first steps. No distortion of lower symmetry was looked for, except any that an order of spins or orbitals brings, so the crystal may be unstable against one.", "Its volume ends 5% smaller than in the measured structure from which it began. The calculation leaves out thermal and zero-point expansion.", "Through their 2 N and 1 S, C1 and C4 each share a corner with 1 C (C–N–C 129°). Through their 3 N, C2 and C3 each share a corner with 1 C (C–N–C 129°). Through its 3 O, P shares no corner.", "The strongest bonds, judged by their lengths, form separate C₂H₇N₄S, HPO₃ and H₂O groups, and the shortest contact between those is H–O at 1.67 Å. Between atoms other than H it is O–O at 2.67 Å.", "The formation energy is relative to graphite, H₂ molecules, black P (measured enthalpies usually start from red P or else from white P, which lies higher), O₂ molecules, N₂ molecules and orthorhombic S₈.", "No moments survive from a start with parallel spins.", "The band gap is indirect, from the zone-boundary point k = (0.5, 0, 0.5) to the zone-boundary point k = (0, 0.5, 0). The least direct gap lies at a point near k = (0.25, −0.17, 0.08). Here k is in the reciprocal axes of the conventional cell."]}, "run_times": {"relaxation_and_ground_state": ["The learned potential PET-MAD, first guess at the structure, which DFT may not use (72 atoms): 61 s on 4 vCPUs (AMD EPYC).", "r²SCAN+rVV10 single point, 2 runs (72 atoms, 18 k-points, spin-polarised): 22 to 26 s each on 16 vCPUs (Intel Xeon).", "r²SCAN+rVV10 relaxation, 3 runs (72 atoms): from 17 s (12 k-points, 10 steps) to 32 s (18 k-points, 12 steps) on 16 vCPUs (AMD EPYC), summing to 68 s.", "r²SCAN+rVV10 single point with band energies, 3 runs (72 atoms, 18 k-points): from 13 s (bands at 44 k-points) to 47 s (bands at 79 k-points) on 16 vCPUs, summing to 82 s.", "Together these used 57 vCPU-minutes."]}}